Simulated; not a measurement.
{"material": "amorphous SiO₂/largely crystalline HfO₂ with an oxide layer of 75% Nb and 25% Ta", "family": "dipole layers between amorphous silica and largely crystalline hafnia", "design": {"dopant": "Ta", "codopant": "Nb", "share": 75}, "added_cations_1e14_per_cm2": {"Nb": 5.44, "Ta": 1.81}, "method": "Learned potentials made this structure. NEP89 quenched the two films, and PET-MAD relaxed them, and then, with every mass set to 25 u, melted the middle of the stack at 5000 K, held it at 3200 K for 4.5 ps, cooled it to 1400 K in 9 ps and then to 100 K, and relaxed it. r²SCAN at 500 eV (PAW, Γ point, dipole correction) then relaxed it for up to 12 steps, towards 0.12 eV/Å. Atoms tagged 0 stayed where the potentials put them, and those tagged 2 moved as one body. The undoped stacks' and crystalline oxides' values were calculated beforehand in the DFT code, with the same PAW files. A threshold shift is the vacuum step of a blank, which is the same stack with a layer of HfO₂, less this stack's.", "check_against_measurements": "This method missed its check: for six elements, differences between mean shifts were 0.32 V off, where 0.25 was allowed and predicting no change gives 0.44. That supports a large change's direction, and not its size. The other quantities are unchecked. No measured shift was compared for Nb.", "limits": "There is no silicon channel, gate metal or fixed charge, and the layer was put at the interface by hand. The potentials have no explicit long-range electrostatics. PET-MAD's energies favour large dipoles more than r²SCAN's do, so it probably exaggerates differences between layers. The slab's free faces can set its gap. The melt's height is fixed by an assumed volume for each oxide, which the added thickness mostly repeats.", "note": "This is one small glass. Its step scatters from glass to glass by 0.6 to 1.2 V, depending on the layer, so only the mean of many is a prediction. A state's shares are as the DFT code divides it among the atoms, and another division would give other shares.", "zero_of_the_shifts": "The blank only adds HfO₂ to HfO₂, which should shift nothing, yet its vacuum step lies 0.26 ± 0.05 V from that of the stack with no layer, for an unknown cause. So the zero of these shifts is unsure by about that much, and those from the blank were mostly more negative than the measured ones.", "threshold_shift_of_all_cells_V": {"mean": -0.292, "standard_error": 0.065, "cells": 128, "mean_from_the_stack_with_no_layer": -0.027}, "r2SCAN": {"vacuum_step_hafnia_less_silica_eV": -2.584, "slab_gap_eV": 2.976, "highest_filled_state_shares": {"Si": 0.02, "O": 0.96, "Hf": 0.01, "Ta": 0.01, "Nb": 0.0}, "lowest_empty_state_shares": {"Si": 0.0, "O": 0.31, "Hf": 0.06, "Ta": 0.0, "Nb": 0.63}, "threshold_shift_V": 1.111, "largest_force_left_eV_per_angstrom": 0.086, "dopants": {"Nb": {"effective_coordination_number": 4.52, "oxygen_bond_angstrom": 1.914, "share_of_its_oxygens_on_Si": 0.07, "share_of_its_oxygens_on_Hf": 0.76}, "Ta": {"effective_coordination_number": 4.82, "oxygen_bond_angstrom": 1.922, "share_of_its_oxygens_on_Si": 0.4, "share_of_its_oxygens_on_Hf": 0.3}}, "Si_O_Si_bridges": 43, "oxygens_on_one_Si": 10, "O_O_bonds": 0}, "structure_from_the_learned_potentials": {"cell_angstrom": [10.5, 10.5, 30.0], "elements": "Si Si O O O O O Si O O Si O O O Si O O O Si O O Si Si O O O O Si O O O O Si O Si O Si O Si O O O O O Si O Si Si Si O O Si Si O O O O O O Si O O O O O Si O Si Si O Si O O O O Hf O Hf Hf Hf O O O O O O Hf Hf Hf O O O Hf Hf Hf O O O O O Hf O O O O Hf Hf O O Hf O Hf O O O Hf Hf O O O Hf Hf O O Hf O Hf Hf O Hf O Hf O O O O O O O O O O O O O Ta O O O O Nb Nb Ta O Nb Nb O O O O O O O O Nb O O O O O O Nb", "tags": "0001110101000000110010010001101100011110110111111000000001011011000101102221221221121121121221121121222211112222121212121211112221221111111122221111111111111111111111111111", "positions_angstrom": [[7.484, 8.54, 6.338], [7.099, 0.85, 6.327], [1.597, 6.34, 5.996], [4.895, 1.262, 12.123], [5.587, 4.516, 12.521], [8.72, 9.708, 11.746], [4.735, 9.194, 9.005], [1.801, 7.776, 11.253], [6.748, 2.186, 5.461], [0.34, 0.67, 11.003], [2.865, 2.581, 6.463], [6.34, 3.605, 7.571], [8.898, 7.745, 6.385], [1.711, 3.65, 6.027], [1.023, 4.974, 6.638], [5.766, 0.5, 7.227], [0.266, 2.202, 15.166], [8.046, 4.829, 11.893], [5.43, 6.338, 6.102], [4.28, 2.982, 5.823], [6.916, 2.626, 11.133], [6.027, 9.98, 8.477], [9.657, 0.68, 8.157], [9.99, 3.022, 11.592], [5.428, 6.012, 7.717], [2.886, 7.628, 7.953], [1.308, 4.886, 8.24], [1.165, 1.167, 14.279], [2.421, 7.526, 12.686], [9.919, 5.189, 6.446], [6.309, 0.465, 9.786], [1.734, 6.433, 10.353], [6.574, 5.019, 8.354], [10.076, 2.051, 8.952], [5.82, 3.424, 6.03], [1.712, 2.954, 10.221], [5.689, 1.66, 10.738], [3.375, 9.881, 12.829], [9.332, 2.52, 15.924], [6.456, 7.503, 5.672], [2.994, 0.877, 10.526], [10.045, 5.209, 10.336], [7.07, 8.876, 7.886], [10.141, 5.243, 13.178], [6.665, 4.222, 11.367], [6.362, 4.916, 9.928], [9.623, 4.598, 11.779], [3.302, 0.826, 12.146], [9.996, 9.813, 10.739], [3.097, 2.569, 8.063], [2.08, 8.963, 5.867], [1.762, 10.338, 6.697], [2.645, 7.499, 6.348], [8.332, 1.097, 7.347], [2.472, 10.2, 8.141], [7.482, 9.965, 5.527], [10.321, 6.966, 8.397], [2.703, 8.77, 10.376], [4.007, 6.961, 5.659], [0.626, 5.874, 9.345], [4.748, 7.077, 14.064], [2.395, 1.121, 5.943], [9.474, 9.947, 9.21], [4.626, 2.677, 9.99], [0.201, 0.15, 7.027], [9.241, 6.435, 7.275], [7.943, 5.784, 7.967], [0.281, 2.201, 10.447], [3.154, 8.936, 8.875], [0.322, 8.495, 11.194], [3.088, 2.279, 9.652], [5.884, 4.93, 5.374], [5.614, 4.117, 22.609], [5.617, 7.618, 22.603], [8.142, 0.624, 22.803], [10.461, 7.587, 20.45], [8.139, 7.622, 22.8], [4.358, 0.617, 24.186], [2.8, 9.374, 19.376], [9.608, 4.12, 24.198], [2.888, 7.614, 22.794], [4.174, 2.356, 20.632], [3.996, 0.582, 18.843], [0.367, 0.63, 22.605], [9.481, 5.612, 20.028], [6.754, 5.865, 20.979], [4.359, 4.115, 24.192], [3.607, 0.42, 16.619], [0.108, 0.616, 20.502], [5.648, 2.369, 24.566], [9.495, 2.492, 20.464], [0.363, 4.117, 22.615], [9.608, 7.62, 24.187], [6.708, 0.06, 15.894], [0.228, 4.12, 20.561], [3.208, 2.363, 24.621], [1.424, 5.905, 20.937], [6.75, 0.803, 18.972], [0.399, 9.372, 24.549], [3.624, 4.316, 14.809], [1.776, 9.368, 23.082], [0.366, 7.616, 22.605], [2.892, 0.62, 22.796], [3.209, 9.365, 24.607], [8.31, 5.916, 17.069], [5.405, 0.659, 20.46], [5.507, 5.314, 14.333], [2.251, 0.556, 15.268], [8.458, 5.875, 24.62], [9.611, 0.621, 24.19], [5.618, 0.627, 22.607], [1.772, 2.367, 23.095], [7.382, 9.718, 14.206], [5.647, 9.368, 24.554], [4.226, 5.767, 20.793], [7.024, 5.87, 23.092], [2.805, 5.809, 19.288], [8.139, 4.121, 22.812], [1.457, 9.307, 20.914], [3.209, 5.87, 24.618], [5.554, 4.17, 20.484], [7.026, 9.372, 23.09], [1.518, 2.372, 20.996], [1.581, 3.986, 19.098], [5.326, 7.52, 20.506], [6.733, 2.402, 20.95], [4.356, 7.615, 24.182], [1.771, 5.865, 23.094], [8.46, 9.371, 24.618], [8.075, 2.336, 19.036], [0.398, 5.872, 24.566], [7.024, 2.371, 23.097], [3.756, 7.589, 19.191], [8.895, 7.78, 19.064], [4.12, 4.125, 18.903], [1.562, 0.772, 19.123], [7.352, 9.402, 17.39], [4.335, 9.423, 20.764], [7.075, 4.152, 19.007], [8.945, 3.936, 15.241], [8.46, 2.37, 24.626], [5.647, 5.869, 24.558], [0.4, 2.367, 24.569], [2.888, 4.116, 22.809], [5.358, 1.375, 16.368], [3.52, 8.468, 14.083], [2.585, 9.301, 17.409], [8.234, 1.342, 15.707], [4.64, 9.566, 15.382], [2.985, 2.456, 17.298], [3.782, 4.233, 16.611], [9.066, 9.394, 13.583], [9.212, 5.753, 14.821], [2.81, 5.718, 17.226], [8.023, 9.517, 19.134], [7.843, 6.019, 18.745], [2.128, 8.099, 15.215], [0.078, 0.016, 13.825], [5.522, 4.781, 16.391], [0.113, 6.369, 16.024], [9.503, 9.393, 20.754], [7.385, 5.987, 14.496], [1.199, 7.519, 18.838], [9.302, 2.814, 17.538], [2.787, 2.362, 19.282], [6.384, 7.203, 18.808], [2.112, 1.634, 12.983], [9.412, 7.69, 13.999], [9.216, 0.484, 18.93], [10.296, 9.078, 16.659], [6.824, 9.348, 20.717], [1.031, 7.887, 16.775]]}, "structure_after_r2SCAN": {"cell_angstrom": [10.5, 10.5, 30.0], "elements": "Si Si O O O O O Si O O Si O O O Si O O O Si O O Si Si O O O O Si O O O O Si O Si O Si O Si O O O O O Si O Si Si Si O O Si Si O O O O O O Si O O O O O Si O Si Si O Si O O O O Hf O Hf Hf Hf O O O O O O Hf Hf Hf O O O Hf Hf Hf O O O O O Hf O O O O Hf Hf O O Hf O Hf O O O Hf Hf O O O Hf Hf O O Hf O Hf Hf O Hf O Hf O O O O O O O O O O O O O Ta O O O O Nb Nb Ta O Nb Nb O O O O O O O O Nb O O O O O O Nb", "tags": "0001110101000000110010010001101100011110110111111000000001011011000101102221221221121121121221121121222211112222121212121211112221221111111122221111111111111111111111111111", "positions_angstrom": [[7.484, 8.54, 6.338], [7.099, 0.85, 6.327], [1.597, 6.34, 5.996], [5.015, 1.3, 12.102], [5.698, 4.406, 12.505], [8.73, 9.678, 11.71], [4.735, 9.194, 9.005], [1.794, 7.756, 11.228], [6.748, 2.186, 5.461], [0.412, 0.6, 10.948], [2.865, 2.581, 6.463], [6.34, 3.605, 7.571], [8.898, 7.745, 6.385], [1.711, 3.65, 6.027], [1.023, 4.974, 6.638], [5.766, 0.5, 7.227], [0.435, 1.979, 15.087], [8.137, 4.784, 11.89], [5.43, 6.338, 6.102], [4.28, 2.982, 5.823], [7.025, 2.612, 11.033], [6.027, 9.98, 8.477], [9.657, 0.68, 8.157], [10.038, 2.933, 11.576], [5.428, 6.012, 7.717], [2.886, 7.628, 7.953], [1.308, 4.886, 8.24], [1.306, 0.928, 14.202], [2.458, 7.511, 12.647], [9.919, 5.189, 6.446], [6.355, 0.447, 9.773], [1.734, 6.415, 10.345], [6.574, 5.019, 8.354], [10.076, 2.051, 8.952], [5.82, 3.424, 6.03], [1.772, 2.879, 10.237], [5.768, 1.669, 10.687], [3.681, 9.78, 12.733], [9.47, 2.304, 15.761], [6.456, 7.503, 5.672], [3.135, 0.824, 10.484], [10.075, 5.138, 10.297], [7.07, 8.876, 7.886], [10.3, 5.12, 13.114], [6.766, 4.19, 11.326], [6.408, 4.936, 9.937], [9.703, 4.51, 11.737], [3.47, 0.735, 12.091], [10.008, 9.78, 10.706], [3.097, 2.569, 8.063], [2.08, 8.963, 5.867], [1.762, 10.338, 6.697], [2.645, 7.499, 6.348], [8.332, 1.097, 7.347], [2.472, 10.2, 8.141], [7.482, 9.965, 5.527], [10.321, 6.966, 8.397], [2.66, 8.779, 10.364], [4.007, 6.961, 5.659], [0.627, 5.866, 9.328], [4.936, 6.979, 13.876], [2.395, 1.121, 5.943], [9.476, 9.926, 9.187], [4.686, 2.686, 9.962], [0.201, 0.15, 7.027], [9.241, 6.435, 7.275], [7.943, 5.784, 7.967], [0.334, 2.139, 10.42], [3.154, 8.936, 8.875], [0.304, 8.451, 11.224], [3.154, 2.248, 9.637], [5.884, 4.93, 5.374], [5.806, 3.873, 22.487], [5.808, 7.374, 22.481], [8.333, 0.38, 22.682], [10.661, 7.344, 20.328], [8.33, 7.378, 22.678], [4.549, 0.373, 24.065], [3.015, 9.141, 19.279], [9.799, 3.876, 24.076], [3.079, 7.37, 22.672], [4.37, 2.121, 20.529], [4.194, 0.359, 18.747], [0.559, 0.386, 22.483], [9.675, 5.37, 19.92], [6.957, 5.629, 20.858], [4.551, 3.871, 24.07], [3.778, 0.205, 16.517], [0.3, 0.374, 20.372], [5.839, 2.125, 24.444], [9.701, 2.257, 20.316], [0.555, 3.873, 22.494], [9.799, 7.376, 24.065], [6.848, -0.15, 15.787], [0.421, 3.88, 20.439], [3.4, 2.119, 24.499], [1.622, 5.658, 20.828], [6.936, 0.56, 18.844], [0.591, 9.128, 24.428], [3.778, 4.178, 14.716], [1.968, 9.124, 22.96], [0.557, 7.372, 22.483], [3.083, 0.376, 22.674], [3.4, 9.121, 24.486], [8.525, 5.64, 16.982], [5.608, 0.423, 20.337], [5.664, 5.216, 14.28], [2.408, 0.275, 15.163], [8.65, 5.631, 24.498], [9.803, 0.377, 24.068], [5.81, 0.383, 22.485], [1.964, 2.123, 22.973], [7.506, 9.42, 14.158], [5.839, 9.124, 24.432], [4.436, 5.525, 20.682], [7.215, 5.626, 22.97], [3.005, 5.577, 19.189], [8.331, 3.877, 22.69], [1.654, 9.071, 20.802], [3.401, 5.626, 24.496], [5.746, 3.919, 20.361], [7.218, 9.128, 22.968], [1.721, 2.137, 20.878], [1.772, 3.752, 18.986], [5.534, 7.286, 20.382], [6.929, 2.151, 20.836], [4.548, 7.371, 24.06], [1.963, 5.621, 22.972], [8.652, 9.127, 24.496], [8.265, 2.082, 18.902], [0.59, 5.628, 24.444], [7.215, 2.127, 22.975], [3.97, 7.352, 19.087], [9.11, 7.526, 18.942], [4.309, 3.875, 18.804], [1.757, 0.541, 19.004], [7.568, 9.178, 17.262], [4.543, 9.189, 20.665], [7.268, 3.907, 18.911], [9.092, 3.721, 15.081], [8.652, 2.126, 24.504], [5.839, 5.625, 24.437], [0.591, 2.123, 24.447], [3.08, 3.872, 22.687], [5.519, 1.197, 16.287], [3.688, 8.334, 13.963], [2.802, 9.073, 17.33], [8.389, 1.115, 15.52], [4.842, 9.386, 15.324], [3.144, 2.231, 17.201], [3.956, 4.005, 16.498], [9.188, 9.196, 13.49], [9.37, 5.573, 14.754], [2.983, 5.482, 17.146], [8.228, 9.259, 18.997], [8.038, 5.77, 18.646], [2.408, 7.819, 15.183], [0.226, -0.213, 13.743], [5.687, 4.582, 16.316], [0.296, 6.143, 15.946], [9.705, 9.148, 20.626], [7.535, 5.844, 14.484], [1.413, 7.27, 18.744], [9.419, 2.572, 17.381], [2.981, 2.13, 19.176], [6.606, 6.997, 18.695], [2.244, 1.457, 12.941], [9.56, 7.497, 13.928], [9.41, 0.241, 18.813], [10.545, 8.852, 16.569], [7.034, 9.105, 20.593], [1.255, 7.639, 16.681]]}, "run_times": ["melt and quench of 2 cells with the learned potential PET-MAD, 64 runs (172 atoms): 2,526 to 6,703 s each on 4 vCPUs (AMD EPYC, Intel Xeon).", "r²SCAN relaxation, 128 runs (172 atoms): 105 to 1,336 s each on 16 vCPUs (AMD EPYC, Intel Xeon).", "HSE06 single point, 4 runs (172 atoms): 536 to 884 s each on 16 vCPUs (AMD EPYC)."]}